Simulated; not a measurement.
{"formula": "La2(SO4)3", "space_group": "R-3c", "property": "phonon spectrum", "method": {"name": "harmonic phonons by finite displacements in r²SCAN", "program": "The DFT code for the forces and phonopy 4.13 for the interpolation, with our own scripts for the force constants and sums", "known_error": "In our tests of r²SCAN on insulators without moments, the highest optical frequency at Γ, without any longitudinal shift, was typically 1.3% from the measured one (91 crystals) and the entropy at 298 K 1.2% (62), with nine in ten within about 6 and 4%, but one soft polar mode was 30% too low."}, "notes": ["The force constants are from frozen waves at 4 distinct wavevectors, on a superlattice that is at least 19 Å across.", "The LO–TO splitting is from Born charges and ε∞ found by perturbation theory with r²SCAN.", "The optical frequencies at Γ are without the shift of the longitudinal modes.", "The sums over the modes are given whether or not the crystal survives to each temperature, and leave out anharmonicity and thermal expansion.", "An instability between the calculated wavevectors could be missed, as could a weak one to a uniform strain.", "The Debye temperature is that of a Debye spectrum with the same mean frequency, and can lie far from the usual one, which rests on the sound waves.", "The dispersion's lines are in the reciprocal axes of the conventional cell, and run from Γ up to the wave that doubles the primitive cell. A point with * is interpolated, which is least sure for the lowest branches, and can make a real mode imaginary. At ζ = 0 the longitudinal modes have their shift for that direction. Only the lowest and the highest modes are listed, and … stands for the rest.", "Wavevectors q are in the reciprocal axes of the conventional cell.", "The remaining notes are on the crystal's structure and ground state.", "The gap in r²SCAN is typically 20 to 30% too narrow, by our tests."], "caution": "Some of these results are doubtful; see the notes after them.", "structure": {"cell": {"a": 9.681, "c": 24.652}, "sites": [["La", "12c", 0, 0, 0.1412], ["S", "18e", 0.2809, 0, 0.25], ["O", "36f", 0.0351, 0.2266, 0.9091], ["O", "36f", 0.0233, 0.2053, 0.2016]], "relaxed_in": "r²SCAN", "starting_structure": "a calculated one from the Materials Project"}, "values": {"has_imaginary_modes": null, "highest_frequency_cm-1": 1246, "optical_frequencies_at_gamma_cm-1": [27, 27, 35, 53, 53, 63, 63, 65, 65, 70, 70, 72, 77, 81, 85, 85, 86, 86, 96, 96, 99, 99, 105, 106, 117, 117, 120, 138, 147, 147, 170, 170, 174, 181, 181, 187, 187, 200, 202, 202, 206, 211, 211, 228, 245, 419, 419, 427, 427, 429, 429, 429, 430, 431, 433, 434, 434, 596, 597, 597, 601, 601, 604, 604, 604, 611, 611, 611, 611, 632, 632, 632, 638, 638, 639, 1044, 1044, 1044, 1044, 1044, 1052, 1085, 1085, 1085, 1085, 1089, 1089, 1091, 1091, 1091, 1104, 1106, 1106, 1106, 1106, 1106, 1207, 1230, 1233], "highest_longitudinal_frequency_at_gamma_cm-1": 1246, "frequencies_at_zone_boundary_cm-1": {"q = (1/2, 0, 1/2)": [21, 21, 35, 35, 40, 40, 51, 51, 55, 55, 57, 57, 71, 71, 79, 79, 86, 86, 95, 95, 98, 98, 108, 108, 117, 117, 121, 121, 126, 126, 130, 130, 134, 134, 138, 138, 190, 190, 196, 196, 202, 202, 207, 207, 226, 226, 257, 257, 420, 420, 425, 425, 429, 429, 431, 431, 433, 433, 435, 435, 597, 597, 601, 601, 603, 603, 604, 604, 608, 608, 612, 612, 633, 633, 634, 634, 639, 639, 1044, 1044, 1044, 1044, 1048, 1048, 1085, 1085, 1089, 1089, 1091, 1091, 1094, 1094, 1094, 1094, 1099, 1099, 1110, 1110, 1218, 1218, 1230, 1230], "q = (0, 1/2, 1)": [30, 31, 33, 35, 42, 47, 48, 48, 51, 52, 54, 55, 62, 63, 66, 71, 75, 76, 83, 86, 87, 92, 99, 102, 107, 108, 113, 114, 117, 119, 138, 150, 154, 171, 173, 177, 183, 188, 198, 199, 205, 207, 208, 210, 217, 229, 230, 232, 421, 422, 422, 424, 428, 430, 431, 432, 432, 433, 433, 435, 597, 601, 601, 602, 602, 602, 604, 604, 607, 608, 612, 612, 632, 634, 636, 636, 637, 639, 1044, 1045, 1045, 1046, 1046, 1048, 1085, 1085, 1086, 1088, 1091, 1091, 1096, 1096, 1097, 1098, 1098, 1102, 1103, 1107, 1203, 1226, 1229, 1236], "q = (0, 0, 3/2)": [35, 35, 44, 44, 44, 44, 52, 52, 52, 52, 53, 53, 74, 74, 74, 74, 74, 74, 99, 99, 99, 99, 111, 111, 120, 120, 120, 120, 123, 123, 131, 131, 131, 131, 139, 139, 194, 194, 194, 194, 205, 205, 205, 205, 215, 215, 268, 268, 423, 423, 423, 423, 430, 430, 431, 431, 431, 431, 431, 431, 601, 601, 601, 601, 601, 601, 606, 606, 606, 606, 611, 611, 635, 635, 635, 635, 638, 638, 1044, 1044, 1044, 1044, 1048, 1048, 1086, 1086, 1086, 1086, 1093, 1093, 1093, 1093, 1100, 1100, 1101, 1101, 1101, 1101, 1208, 1208, 1240, 1240]}, "dispersion_cm-1": {"(ζ, 0, 0)": {"ζ = 0": [0, 0, 0, 27, 27, 35, 53, 53, 63, 63, 65, 65, 70, 70, 72, 77, 81, 85, 85, 86, 88, 96, "…", 1106, 1207, 1223, 1230, 1233], "ζ = 3/4*": [25, 31, 34, 34, 40, 41, 47, 47, 55, 58, 61, 63, 67, 69, 70, "…", 1107, 1200, 1221, 1233, 1239], "ζ = 3/2": [30, 31, 33, 35, 42, 47, 48, 48, 51, 52, 54, 55, 62, 63, 66, "…", 1107, 1203, 1226, 1229, 1236]}, "(ζ, ζ, 0)": {"ζ = 0": [0, 0, 0, 27, 27, 35, 53, 53, 63, 63, 65, 65, 70, 70, 72, 77, 81, 85, 85, 86, 88, 96, "…", 1106, 1207, 1223, 1230, 1233], "ζ = 1/3*": [25, 27, 32, 35, 37, 40, 42, 47, 51, 57, 58, 61, 68, 68, 75, "…", 1107, 1107, 1212, 1224, 1225, 1235], "ζ = 1/2": [30, 31, 33, 35, 42, 47, 48, 48, 51, 52, 54, 55, 62, 63, 66, "…", 1107, 1203, 1226, 1229, 1236]}, "(0, 0, ζ)": {"ζ = 0": [0, 0, 0, 27, 27, 35, 53, 53, 63, 63, 65, 65, 70, 70, 72, 77, 81, 85, 85, 86, 86, 96, 96, 99, 99, "…", 1106, 1172, 1230, 1233, 1246], "ζ = 3/4*": [17, 25, 25, 36, 36, 37, 52, 52, 58, 64, 64, 64, 68, 71, 71, 77, 78, 78, 93, 93, 93, 97, 97, 106, 106, "…", 1105, 1105, 1184, 1227, 1234, 1245], "ζ = 3/2": [35, 35, 44, 44, 44, 44, 52, 52, 52, 52, 53, 53, 74, 74, 74, 74, 74, 74, 99, 99, 99, 99, 111, 111, 120, 120, 120, 120, 123, 123, 131, 131, 131, 131, 139, 139, 194, 194, 194, 194, 205, 205, 205, 205, 215, 215, "…", 1093, 1093, 1093, 1093, 1100, 1100, 1101, 1101, 1101, 1101, 1208, 1208, 1240, 1240]}}, "density_of_states": {"bin_width_cm-1": 100, "percent_of_modes": [22, 17, 8, 0, 12, 2, 16, 0, 0, 0, 16, 4, 4]}, "mean_frequency_cm-1": 474, "mean_frequency_by_element_cm-1": {"La": 134, "S": 693, "O": 476}, "debye_temperature_of_the_mean_frequency_K": 910, "widest_gap_cm-1": 403, "branch_groups": [{"branches": 48, "range_cm-1": [0, 282], "kinetic_energy_percent": {"O": 64, "La": 25, "S": 11}}, {"branches": 12, "range_cm-1": [419, 435], "kinetic_energy_percent": {"O": 100}}, {"branches": 12, "range_cm-1": [596, 613], "kinetic_energy_percent": {"O": 71, "S": 28}}, {"branches": 6, "range_cm-1": [632, 640], "kinetic_energy_percent": {"O": 75, "S": 25}}, {"branches": 6, "range_cm-1": [1043, 1052], "kinetic_energy_percent": {"O": 100}}, {"branches": 14, "range_cm-1": [1082, 1110], "kinetic_energy_percent": {"O": 56, "S": 44}}, {"branches": 4, "range_cm-1": [1172, 1246], "kinetic_energy_percent": {"O": 58, "S": 42}}], "zero_point_energy_meV_per_atom": 88.2, "vibrational_free_energy_meV_per_atom": {"50 K": 87, "100 K": 84, "200 K": 70, "298 K": 50, "600 K": -45, "1000 K": -221}, "vibrational_entropy_J_per_K_mol_atoms": {"50 K": 4.0, "100 K": 9.2, "200 K": 17.0, "298 K": 23.0, "600 K": 36.3, "1000 K": 47.8}, "isochoric_heat_capacity_J_per_K_mol_atoms": {"50 K": 5.7, "100 K": 9.3, "200 K": 13.5, "298 K": 16.5, "600 K": 21.4, "1000 K": 23.4}, "isochoric_specific_heat_at_298_K_J_per_g_K": 0.495, "mean_on_site_force_constant_N_per_m": {"La": 206, "S": 1246, "O": 354}, "rms_displacement_along_one_axis_at_298_K_Å": null, "rms_displacement_along_one_axis_at_0_K_Å": null, "rms_displacement_by_axis_at_298_K_Å": null}, "measured": ["Measured on La2(SO4)3 (C2/c): heat capacity 66.9 cal/(mol K) (single crystal, 273 to 373 K, mean over range).", "Measured on La2(SO4)3 (C2/c): heat capacity 66.9 cal/(mol K) (single crystal, 273 to 373 K, constant value given for the temperature range).", "Measured on La2(SO4)3 (C2/c): standard entropy 67 cal/(mol K) (298 K).", "Measured on La2(SO4)3 (C2/c): standard entropy 319 J/(mol K)."], "ground_state": {"method": "r²SCAN", "program": "dft", "energy_above_hull_meV_per_atom": 42, "magnetic_order": "none"}, "notes_on_the_results": {"notes": ["The zone's boundary is listed only where a wave doubles the cell. The softest mode there has 61% of its kinetic energy on O, 21% on La and 19% on S. O moves furthest.", "A mode at Γ or on the zone's boundary is too soft, beside the calculation's noise, to be sure of its frequency or that it's real, so the displacements are unsettled and may be far off, and the sums at 50 to 200 K are less sure than the rest.", "The remaining notes are on the crystal's structure and ground state.", "The crystal lies 42 meV per atom above another structure of this formula, one built by analogy with a form of Pr₂S₃O₁₂, in space group C2/c."]}, "run_times": {"this_property": ["r²SCAN single point (34 atoms, 32 k-points): 22 s on 4 vCPUs (Intel Xeon).", "r²SCAN single point, 79 runs: from 18 s (34 atoms, 32 k-points) to 75 s (68 atoms, 16 k-points) on 16 vCPUs, summing to 51 min.", "r²SCAN DFPT permittivity and Born charges with their ground state (34 atoms, 16 k-points, further k-points of its own for the field's response): 41 s on 4 vCPUs (Intel Xeon 6975P-C).", "phonopy, phonon spectrum and thermal properties from given force constants (34 atoms): 7 s on 4 vCPUs (AMD EPYC).", "phonopy, phonon density of states from given force constants (34 atoms): 4 s on 4 vCPUs (AMD EPYC).", "phonopy, phonon dispersion from given force constants (34 atoms): 2 s on 4 vCPUs (AMD EPYC).", "Together these used 14 vCPU-hours."]}}